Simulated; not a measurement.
{"formula": "ThH2Cl2", "space_group": "R-3m", "property": "one free layer's structure and bands, and the energy to peel it off the crystal", "method": {"name": "r²SCAN+rVV10, with HSE06 for the gap that is marked so", "program": "dft", "known_error": "In our tests its exfoliation energies lay within the wide scatter of measurements for three crystals and 35% under the one measurement for a fourth, the gaps of 11 monolayers were on average a fifth narrower than tunnelling spectra give on a substrate (which itself narrows them), and the ionisation energies of three dichalcogenides were within 0.15 eV of the usual values on a substrate, so that with the narrow gaps their affinities came out 0.4 to 0.6 eV too large, while wide-gap BN's ionisation energy was 1.5 eV too small. Those tests were all without HSE06."}, "notes": ["The layer's other figures leave out spin–orbit coupling.", "The shortest contact between the crystal's layers is Cl–Cl.", "The layer was relaxed with about 14 Å of vacuum between its images, keeping its symmetry, and wasn't tested for distortions or unstable vibrations. Its cell is converged to about 0.3% by its stress, with any steps made between relaxations in fixed cells.", "The space group and the ground state are the bulk crystal's, as are the sizes of the errors in the later notes, though their warnings about the method hold for the layer too.", "The remaining notes are on the crystal's structure and ground state.", "The gap in r²SCAN+rVV10 is typically 20 to 30% too narrow, by our tests.", "With spin–orbit coupling a gap in r²SCAN+rVV10 is usually too narrow, so it needn't be nearer the real one than the gap without."], "caution": "Some of these results are doubtful; see the notes after them.", "structure": {"free_layer": {"layer_group_in_its_standard_setting": "p-3m1", "cell": {"a": 3.799, "b": 3.799, "gamma": 120.0}, "columns": ["element", "x", "y", "height_Å"], "atoms": [["Th", 0.0, 0.0, 0.0], ["H", 0.3333, 0.6667, -0.485], ["H", 0.6667, 0.3333, 0.485], ["Cl", 0.6667, 0.3333, -2.043], ["Cl", 0.3333, 0.6667, 2.043]], "relaxed_in": "r²SCAN+rVV10"}, "bulk_crystal": {"cell": {"a": 3.799, "c": 22.955}, "sites": [["Th", "3a", 0, 0, 0], ["H", "6c", 0, 0, 0.3122], ["Cl", "6c", 0, 0, 0.4223]], "relaxed_in": "r²SCAN+rVV10", "starting_structure": "a calculated one from the Alexandria database"}}, "values": {"exfoliation_energy_meV_per_Å2": 8.6, "exfoliation_energy_meV_per_atom": 22, "exfoliation_energy_from_a_better_stacking_meV_per_Å2": 13.9, "layer_band_gap_eV": 3.41, "layer_gap_is_direct": false, "layer_least_direct_gap_eV": 4.0, "layer_valence_top_at": "M", "layer_conduction_bottom_at": "Γ", "layer_band_gap_hse06_eV": 3.89, "layer_band_gap_with_spin_orbit_eV": 3.22, "layer_ionisation_energy_eV": 7.64, "layer_electron_affinity_eV": 4.23, "layer_magnetic_order": "none", "layer_thickness_between_outermost_nuclei_Å": 4.09, "layer_strain_when_freed_percent": 0.0, "layer_spacing_in_the_crystal_Å": 7.65, "shortest_contact_between_layers_Å": 3.57}, "ground_state": {"method": "r²SCAN+rVV10", "program": "dft", "energy_above_hull_meV_per_atom": 19, "magnetic_order": "none"}, "notes_on_the_results": {"notes": ["By an estimate from runs of rigid layers, whose atoms were then relaxed, the crystal would gain 5.3 meV/Å² by sliding its layers to another stacking.", "Where the edges lie is less sure than the gap, since other valleys may come close.", "In HSE06, by the DFT code, at the same positions and without spin–orbit coupling, the layer's gap is 3.89 eV, indirect by 0.76 eV. The crystal's gap in HSE06 is 3.84 eV.", "In the DFT code's r²SCAN+rVV10, the layer's gap is 3.22 eV with spin–orbit coupling and 3.41 eV without."]}, "run_times": {"this_property": ["r²SCAN+rVV10 single point, 25 runs (5 atoms): from 4 s (144 k-points) to 10 s (36 k-points, cell with vacuum) on 4 vCPUs (Intel Xeon), summing to 2.5 min.", "r²SCAN+rVV10 relaxation in a fixed cell, 3 runs (5 atoms): from 4 s (36 k-points, cell with vacuum, 3 steps) to 7 s (144 k-points, 3 steps) on 4 vCPUs (Intel Xeon), summing to 16 s.", "r²SCAN+rVV10 single point with band energies, 4 runs (5 atoms, 36 k-points, cell with vacuum): from 7 s to 10 s (both of those: bands at 16 k-points) on 4 vCPUs (Intel Xeon), summing to 37 s.", "HSE06 single point with band energies, 2 runs (5 atoms): 6 s (50 k-points, bands at 5 k-points) and 9 s (25 k-points, bands at 6 k-points, cell with vacuum) on 16 vCPUs (Intel Xeon).", "r²SCAN+rVV10+SOC single point with band energies (5 atoms, 36 k-points, bands at 10 k-points, cell with vacuum): 16 s on 4 vCPUs (Intel Xeon).", "r²SCAN+rVV10+SOC single point with band energies (5 atoms, 36 k-points, with a search for the band edges over many further k-points, cell with vacuum): 5 s on 16 vCPUs (Intel Xeon).", "Together these used 20 vCPU-minutes."]}}